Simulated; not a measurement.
{"formula": "Ge4Te3Se", "space_group": "R3m", "property": "electric field gradients and quadrupole couplings", "method": {"name": "r²SCAN+rVV10", "program": "dft", "known_error": "In our tests on 74 crystals, 83 quadrupole couplings of various elements lay typically 10% from the measured ones, and within 25% four times in five, though small ones can be far off."}, "notes": ["The gradients are for atoms at rest. Vzz is the tensor's principal value of largest size. A coupling is the size of eQVzz/h, for the isotope's tabulated quadrupole moment Q (Stone, IAEA, INDC(NDS)-0833, 2021). A site's number counts its element's sites in the structure's order.", "Spin–orbit coupling is left out, which can move the gradients at and beside Te. In our tests it moved some heavy elements' by next to nothing, and Bi's in Bi₂Se₃ by over half.", "The remaining notes are on the crystal's structure and ground state.", "The ground state's two gaps alone don't show whether spin–orbit coupling has inverted the bands."], "caution": "Some of these results are doubtful; see the notes after them.", "structure": {"cell": {"a": 8.236, "c": 10.785}, "sites": [["Ge", "3a", 0, 0, 0], ["Ge", "9b", 0.1575, 0.8425, 0.3335], ["Te", "9b", 0.1664, 0.8336, 0.802], ["Se", "3a", 0, 0, 0.4559]], "relaxed_in": "r²SCAN+rVV10", "starting_structure": "an ordered model of a disordered alloy, made by putting other elements into a structure from the Materials Project or the Crystallography Open Database and relaxing it with the learned potential PET-OMat"}, "values": {"sites": {"Ge1": {"Vzz_1e21_V_per_m2": -1.52, "asymmetry": 0.0, "Vzz_axis": "along c", "isotope": "73Ge", "quadrupole_coupling_size_MHz": 7.23, "highest_NQR_line_MHz": 1.2}, "Ge2": {"Vzz_1e21_V_per_m2": 2.26, "asymmetry": 0.6, "Vzz_axis": "at 16° to its shortest bond (to Se)", "isotope": "73Ge", "quadrupole_coupling_size_MHz": 10.7, "highest_NQR_line_MHz": 1.73}, "Te": {"Vzz_1e21_V_per_m2": 3.04, "asymmetry": 0.81}, "Se": {"Vzz_1e21_V_per_m2": -8.2, "asymmetry": 0.0}}}, "ground_state": {"method": "r²SCAN+rVV10", "program": "dft", "energy_above_hull_meV_per_atom": 47, "magnetic_order": "none"}, "notes_on_the_results": {"notes": ["By Löwdin's projections, Ge1's p orbital along the axis of Vzz holds 0.79 electrons, and the two across it 0.73 each on average; Ge2's p orbital along the axis of Vzz holds 0.65 electrons, and the two across it 0.74 each on average. These counts move charge from anions to cations, so they compare only between sites with like neighbours, and to about 0.03 electron. In our tests an imbalance of under 0.2 electron followed the gradient poorly.", "Where the asymmetry is near 1, Vzz's sign and axis say little.", "The remaining notes are on the crystal's structure and ground state.", "In r²SCAN+rVV10, a gap as narrow as this crystal's is often half the real one, or less."]}, "run_times": {"this_property": ["r²SCAN+rVV10 single point with electric field gradients (8 atoms, 196 k-points): 17 s on 4 vCPUs (AMD EPYC).", "r²SCAN+rVV10 single point (8 atoms, 196 k-points): 19 s on 4 vCPUs (AMD EPYC).", "Together these used 2.4 vCPU-minutes."]}}